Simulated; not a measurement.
{"formula": "KNpS2", "space_group": "R-3m", "property": "relaxed structure and formation energy", "method": {"name": "r²SCAN+rVV10", "program": "dft", "known_error": "On compounds of Pa to Cm in our tests, with or without rVV10, it missed over 50 measured formation enthalpies by 0.07 to 0.08 eV per atom and 147 volumes by 2.2% on average."}, "notes": ["A learned potential took the relaxation's first steps, and DFT finished it. No distortion of lower symmetry was looked for, except any that an order of spins or orbitals brings, so the crystal may be unstable against one.", "The values with spin–orbit coupling rest on a further run, with no atom moved and the spins started along c. All the others leave it out. With Pa to Cm we haven't tested the coupling's effect on the formation energy against measurement, and it can differ much between functionals and between programs.", "The hull is built from a list of measured and predicted phases of these elements, in the same method. Most of those were relaxed by a learned potential and then loosely by DFT, which in a few left the potential's cell as it was.", "In our tests the cohesive energies of Th to Cm missed by up to 1 eV per atom.", "The formation energy is relative to bcc K, α-Np and orthorhombic S₈.", "Our list of phases has no other structure of this formula, so none was compared.", "A partly filled 5f shell has several states in r²SCAN, and a calculation can end in one that is up to 0.1 eV per atom above the lowest, with another gap and another ranking of the magnetic orders.", "The moments on neptunium are the spins alone, without the orbital moment, which opposes the spin and is usually as large or larger. The real moments on neptunium, and their order, may be quite different, or they may vanish.", "Neptunium has no stable isotope, so this crystal is radioactive.", "Its two gaps alone don't show whether spin–orbit coupling has inverted the bands.", "With spin–orbit coupling a gap in r²SCAN+rVV10 is usually too narrow, unless the bands are inverted, so it needn't be nearer the real one than the gap without.", "r²SCAN+rVV10 can choose the wrong magnetic order, or give one to a crystal that really has none."], "caution": "Some of these results are doubtful; see the notes after them.", "structure": {"cell": {"a": 4.143, "c": 21.844}, "sites": [["K", "3a", 0, 0, 0], ["Np", "3b", 0, 0, 0.5], ["S", "6c", 0, 0, 0.2363]], "relaxed_in": "r²SCAN+rVV10", "before_relaxation": {"source": "a calculated one from the Alexandria database", "space_group": "R-3m", "cell": {"a": 4.083, "c": 22.061}, "sites": [["K", "3a", 0, 0, 0], ["Np", "3b", 0, 0, 0.5], ["S", "6c", 0, 0, 0.2335]]}}, "values": {"formation_energy_eV_per_atom": -1.944, "energy_above_hull_meV_per_atom": 0, "cohesive_energy_eV_per_atom": 4.94, "band_gap_eV": 0.51, "gap_is_direct": false, "least_direct_gap_eV": 0.55, "density_g_per_cm3": 5.22, "volume_Å3_per_atom": 27.06, "magnetic_order": "ferromagnetic", "kind_of_order_is_decided_in_this_method": false, "net_moment_μB_per_formula_unit": 4.0, "formation_energy_with_spin_orbit_eV_per_atom": -1.895, "band_gap_with_spin_orbit_eV": 0.2, "dimensions_of_bonding": 3, "is_polar": false, "nearest_neighbours_Å": {"Np–S": 2.84, "K–S": 3.2}, "neighbours": {"K": "6 S at 3.20 Å [KS₆ octahedron, angles 81 to 99°]", "Np": "6 S at 2.84 Å [NpS₆ octahedron, angles 86 to 94°]", "S": "3 Np at 2.84 Å and 3 K at 3.20 Å"}, "lowest_mixture_of_other_formulas": [{"formula": "K2NpS3", "space_group": "C2/m", "share_of_atoms": 0.75, "formation_energy_eV_per_atom": -1.769, "structure_is_from": "Alexandria"}, {"formula": "NpS", "space_group": "Fm-3m", "share_of_atoms": 0.25, "formation_energy_eV_per_atom": -2.008, "structure_is_from": "the Materials Project"}], "energy_above_that_mixture_meV_per_atom": -116}, "notes_on_the_results": {"notes": ["Through its 6 S, Np shares edges with 6 Np. That count leaves out K.", "The relaxed crystal is itself among the listed phases, one from Alexandria.", "The magnetic order is undecided, since the lowest states are too close to rank with confidence.", "The band gap is indirect, from Γ to the zone-boundary point k = (0, 0.5, 1). Both edges of the gap belong to the majority spin. The least direct gap within one spin lies at the zone-boundary point k = (0, 0.5, 1). r²SCAN puts the filled 5f levels of neptunium too high and the empty ones too low, so the real gap may be much wider than r²SCAN's. Here k is in the reciprocal axes of the conventional cell."]}, "run_times": {"relaxation_and_ground_state": ["The learned potential PET-OMat, first guess at the structure, which DFT may not use (4 atoms): 10 s on 4 vCPUs (Intel Xeon).", "r²SCAN+rVV10 single point, 13 runs (spin-polarised): from 8 s to 58 s (both of those: 4 atoms, 196 k-points, light settings) on 4 vCPUs, summing to 6.1 min.", "r²SCAN+rVV10 single point, 8 runs (spin-polarised): from 18 s (8 atoms, 250 k-points, light settings) to 51 s (8 atoms, 200 k-points) on 16 vCPUs, summing to 4.7 min.", "r²SCAN+rVV10 relaxation, 4 runs (spin-polarised): from 40 s (4 atoms, 400 k-points, 6 steps) to 1.9 min (8 atoms, 96 k-points, 6 steps) on 16 vCPUs, summing to 5.5 min.", "r²SCAN+rVV10 single point with band energies, 2 runs (4 atoms, 384 k-points, spin-polarised): 29 s (bands at 44 k-points) and 35 s (bands at 308 k-points) on 16 vCPUs (Intel Xeon).", "r²SCAN+rVV10 single point with band energies, 2 runs (4 atoms, spin-polarised): 29 s (108 k-points, bands at 12 k-points) and 48 s (384 k-points, bands at 15 k-points) on 4 vCPUs (AMD EPYC).", "r²SCAN+rVV10+SOC single point with band energies (4 atoms, 108 k-points, bands at 12 k-points): 1.8 min on 4 vCPUs (AMD EPYC).", "r²SCAN+rVV10+SOC single point with band energies (4 atoms, 108 k-points, with a search for the band edges over many further k-points): 70 s on 16 vCPUs (AMD EPYC).", "Together these used 3.9 vCPU-hours."]}}